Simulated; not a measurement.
{"fragment": "I2", "formula": "I2", "face": "Ni₂Al₃(10-11)", "about": "Part of a network of reactions for the thermal atomic layer deposition of Ni2Al3 on itself. The slab was cut from the crystal at rev-vdW-DF2's lattice (a = 4.023, c = 4.895 Å), and is 8.5 Å thick, with its lowest 56% of atoms held and Al outermost. In rev-vdW-DF2 it had the lowest surface energy of 27 endings of 9 low-index faces that aren't polar, each in its smallest cell, at chemical potentials midway between those of the film's equilibria with its two neighbouring solids. In rev-vdW-DF2's tests of this slab with Cl, CO and an adatom, a finer k-mesh than the energies' moved an energy of adsorption by up to 0.01 eV (0.9%), a wider cell (where the site was the same) by 0.01 eV (0.9%), and more held layers by 0.04 eV (2.9%), where the percentages are of those energies' mean size.", "method": "Plane-wave PAW DFT. rev-vdW-DF2 made the structures and vibrations, from starts that learned potentials proposed, and r²SCAN+rVV10, optB88-vdW and RPBE are single points on those structures. optB88-vdW is close kin to rev-vdW-DF2, so their agreement shows little, and RPBE has no dispersion, so it binds large fragments too weakly. A star marks what is adsorbed. Each fragment is alone in its cell on a clean face, where a film that grows is crowded and rough. Energies are electronic, with no zero-point energy unless they say so. The slab is Al60Ni30, with its lowest 50 atoms held, in a cell of 1.21 nm² by 27.5 Å, with a dipole correction. Its k-mesh is 2×2 shifted for structures and 3×3 for energies, which are extrapolated from a Gaussian smearing of 0.2 eV. Each energy had a search for lower electronic states. rev-vdW-DF2's also tested for a magnet, and the other methods have spin only where it found one. Free molecules and solids were relaxed in rev-vdW-DF2 too, in cells and meshes of their own, and each method has one cutoff for them and the slab. Atoms count as bonded within 1.22 times the sum of their covalent radii plus 0.1 Å, and hollows of different stacking aren't told apart. Wavenumbers are with the slab held still, so by the reduced mass the stretch of a bond to one of its atoms is too low, by up to about half where that atom is much the lighter.", "search": "The learned potential PET-MAD relaxed 40 starts, which were made by docking it at random sites. It then tried 16 changes to the lowest. Another learned potential relaxed 48 more starts. DFT relaxed 2 of the proposed structures.", "known_errors": ["Against 9 binding energies of H, O and small molecules on Ru, Rh and Ir, derived from measurements, the mean absolute error was 0.33 eV (29% of the mean size) in rev-vdW-DF2, 0.49 (43%) in r²SCAN+rVV10, 0.33 (29%) in optB88-vdW and 0.29 (25%) in RPBE. In rev-vdW-DF2, all of them were too strong. RPBE's error is mostly that of NH₃ and two alkanes, which it binds too weakly or not at all. In rev-vdW-DF2, 7 differences between them of over 0.2 eV (0.61 on average) were 25% off, and 100% had the right sign. So rev-vdW-DF2 missed our pass mark (0.2 eV and 25%, with differences under 50% off and 85% right in sign). Trends between faces are barely tested. No measured case had a halogen, a precursor or a large ligand, or was on Mo or a compound.", "A random 75 early fragments were searched again, about three times as hard and from another seed. In rev-vdW-DF2 that found a state over 0.1 eV lower (3% of a mean formation energy) in 6 of them, by at most 0.8 eV. The larger ones among them had had about 50 to 65 starts on PET-MAD, where later ones have 112."], "first_starts_that_became_something_else_on_PET-MAD": {"2 I*": 36}, "outcome": "No minimum was found in which it stays whole. In rev-vdW-DF2 the lowest of its starts relaxed to 2 I*.", "run_times": ["a search for a fragment's poses with the learned potential PET-MAD (92 atoms): 192 s on 16 vCPUs (AMD EPYC).", "relaxations with a learned potential, and not DFT (92 atoms): 7 s on one shared H100.", "rev-vdW-DF2 relaxation of a slab, 3 runs (90 to 92 atoms): 31 to 1,027 s each on 16 vCPUs (AMD EPYC, Intel Xeon).", "rev-vdW-DF2 single point on a slab, with a search for lower electronic states, 2 runs (90 atoms): 22 to 587 s each on 16 vCPUs (AMD EPYC, Intel Xeon).", "r²SCAN+rVV10 single point on a slab, with a search for lower electronic states (90 atoms): 209 s on 16 vCPUs (Intel Xeon).", "optB88-vdW single point on a slab, with a search for lower electronic states (90 atoms): 123 s on 16 vCPUs (Intel Xeon).", "RPBE single point on a slab, with a search for lower electronic states (90 atoms): 205 s on 16 vCPUs (Intel Xeon)."]}